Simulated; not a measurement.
{"what": "The passage of one Cu atom through monolayer 1H-MoS₂ with one Mo vacancy.", "series": ["Metals through monolayer 1H-MoS₂ with one Mo vacancy (the metal changes)", "Cu through openings in monolayer 1H-MoS₂ (the opening changes)", "Cu through sheets with one metal vacancy (the sheet changes)"], "method": "Plane-wave PAW DFT in our DFT code, with a smooth cutoff about 450 eV, Gaussian smearing of 0.01 eV, a dipole correction and a search for lower electronic states at each minimum and top. Structures, and every value that names no other method, are from r²SCAN+rVV10 on Γ alone, at its own lattice constant. The values of HSE06+rVV10, rev-vdW-DF2, RPBE are single points at those structures, and not their own minima or saddles. HSE06's rVV10 has our DFT code's own fitted damping. RPBE has no dispersion. Each value under energies includes the change that r²SCAN+rVV10 gave on a Γ-centred 3×3 k-mesh. The periodic cell is neutral, with one guest, and the sheet free-standing, with no substrate, metal film or field. Energies are static, with no zero-point or thermal terms, and with collinear spin and no spin–orbit coupling.", "search": "The learned potential PET-MAD-S 1.6 proposed the structures: it dropped the atom on up to ten spots of each face (or of one, where they're alike) and put it at 16 random places in the sheet, all within 2.4 Å of the defect's middle. The minima and tops given here were then relaxed in r²SCAN+rVV10, with every atom free and the cell fixed, the tops by a climbing elastic band. The atom was also dropped into the widest channel in r²SCAN+rVV10 itself. The path is the lowest over all those hops, which may be joined through copies by symmetry. Hops that looked far lower than the highest weren't climbed. No search was made for a path on which one of the sheet's atoms goes on in the guest's place, so a lower route may exist. Bands were split at their relaxed dips, which then count as stops. The landings and the path were chosen on the coarser k-mesh. In choosing the deepest minimum, one more within 0.15 eV of the lowest was also compared on the finer one.", "lab_check": "The barriers are unchecked, as we found no measured one for a metal's passage through a known opening. Against related measurements, mostly on supported sheets or bulk crystals, r²SCAN+rVV10 missed two of our marks. Taking a top under the free atom's energy plus 0.3 eV as passable, it gave 4 of 5 reported outcomes (3 of them inferred with DFT's help), but not the only one that was blocked, Au at bilayer silica. For K on graphene it gave a binding 46% (0.46 eV) stronger, and a height just over 7% lower, than those on graphite, against marks of 25% and 7%. It met our marks on 6 bond lengths in graphene's holes (1.2% off on average; 4 are EXAFS fits of N-doped carbon powders) and on adatoms' sites and magnetism (5 of 6 right, but not Co's site).", "known_errors": "The search can miss a lower path or minimum. A second one, with other random starts and twice the effort, moved 5 of 58 random cases' barriers by over 0.1 eV: one down by 0.4 eV (53%), and four up by 8 to 14%. Another learned potential led DFT to a barrier over 0.1 eV lower in 2 of 27 (by 4 to 5%), and to such a deeper minimum in 1 of 28 (by 7% of its binding). Cells about twice as large moved 10 barriers by 0.05 eV on average (1.5% of their mean, but 45% of the smallest), and their binding energies by up to 7%, though the cases that depend most on the k-mesh weren't among them. In 4 cases VASP, on the same structures, differed by up to 0.02 eV in the barrier (at most 8%) and up to 0.13 eV in the binding energy (29% of that one).", "definitions": "A minimum counts if the guest has pulled none of the sheet's atoms from its place and lies within 3.2 Å of the defect's axis, or else only where no other was found. A landing is the lowest such one that an atom dropped from that side relaxed into, which can lie within the sheet, or at which the proposed paths stopped at over 2.1 Å from the middle on that side, if the way from there has the same top. A barrier is the path's top over that landing, so it leaves out the energy to get away again afterwards. The binding energy is the free atom's and the empty sheet's, less that of the deepest minimum that counts, which needn't lie on the path. A height is over the sheet's middle plane, as that lies about the atom. The solid metal is fcc Cu. Where the atom slides on from such a landing, over humps of under 0.1 eV, to a minimum that still lies over 0.2 Å on its side, that is the landing instead.", "doubts": ["Some of these results are doubtful; see the notes after them."], "empty_sheet": {"cell": "Mo26S54", "unstrained_lattice_constant_A": 3.172, "faces_are_alike": true, "widest_straight_channel_radius_to_the_nuclei_A": 1.92, "cell_moment_muB": {"r²SCAN+rVV10": 0.0, "HSE06+rVV10": 0.0, "rev-vdW-DF2": 0.0, "RPBE": 0.0}, "highest_filled_and_lowest_empty_level_from_the_upper_vacuum_eV": {"r²SCAN+rVV10": [-5.96, -5.46], "HSE06+rVV10": [-6.27, -5.38]}, "about": "This is the lowest form that was found from starts near the plain cut. One whose atoms have hopped to other sites could be lower.", "largest_move_as_the_opening_relaxed_A": 0.09}, "free_atom_moment_muB": {"r²SCAN+rVV10": 1.0, "HSE06+rVV10": 1.0, "rev-vdW-DF2": 1.0, "RPBE": 1.0}, "outcome": "From above the atom can stop at a height of 0.5 Å, but a way that never rises more than 0.1 eV above that leads on to a minimum that is 0.09 eV lower, in r²SCAN+rVV10 on the coarser k-mesh. So that minimum is taken as the landing. In r²SCAN+rVV10 the cell's moment is 1 μB at the upper landing and 3 at the top, so the barrier assumes that the spin changes freely on the way. In r²SCAN+rVV10 the opening holds the atom 3.9 eV more tightly than the perfect sheet does, so getting away costs more than passing.", "energies": {"barrier_from_above_eV": {"r²SCAN+rVV10": 0.1, "HSE06+rVV10": 0.0, "rev-vdW-DF2": 0.13, "RPBE": 0.11}, "binding_energy_eV": {"r²SCAN+rVV10": 5.66, "HSE06+rVV10": 5.48, "rev-vdW-DF2": 4.65, "RPBE": 3.99}, "top_over_the_free_atom_eV": {"r²SCAN+rVV10": -5.52, "HSE06+rVV10": -5.34, "rev-vdW-DF2": -4.64, "RPBE": -3.96}, "top_over_the_deepest_minimum_eV": {"r²SCAN+rVV10": 0.13, "HSE06+rVV10": 0.13, "rev-vdW-DF2": 0.01, "RPBE": 0.03}, "deepest_minimum_over_the_solid_metal_eV": {"r²SCAN+rVV10": -1.52}, "top_over_the_solid_metal_eV": {"r²SCAN+rVV10": -1.39}, "deepest_minimum_over_an_adatom_on_the_perfect_sheet_eV": {"r²SCAN+rVV10": -3.88, "HSE06+rVV10": -4.11, "rev-vdW-DF2": -3.29, "RPBE": -3.21}, "top_over_an_adatom_on_the_perfect_sheet_eV": {"r²SCAN+rVV10": -3.74, "HSE06+rVV10": -3.97, "rev-vdW-DF2": -3.28, "RPBE": -3.18}}, "agreement": {"barrier_from_above": "The 4 functionals span 0.13 eV (130% of r²SCAN+rVV10's value), and agree on the sign.", "binding_energy": "The 4 functionals span 1.67 eV (30% of r²SCAN+rVV10's value), and agree on the sign.", "top_over_the_free_atom": "The 4 functionals span 1.56 eV (28% of r²SCAN+rVV10's value), and agree on the sign."}, "landing_from_above": {"height_A": 0.23, "nearest_neighbours_A": {"S": [2.3, 2.31, 2.35, 2.35, 2.4], "Mo": [2.87, 2.87]}, "guest_hirshfeld_moment_muB": 0.32, "guest_bader_charge_e": 0.66, "largest_move_of_a_sheet_atom_A": 0.3, "cell_moment_muB": {"r²SCAN+rVV10": 1.0, "HSE06+rVV10": 1.0, "rev-vdW-DF2": 1.0, "RPBE": 1.0}, "highest_filled_and_lowest_empty_level_from_the_upper_vacuum_eV": {"r²SCAN+rVV10": [-5.73, -5.37], "HSE06+rVV10": [-6.05, -5.27]}}, "deepest_minimum": {"height_A": 0.0, "nearest_neighbours_A": {"S": [2.4, 2.4, 2.4, 2.4, 2.4, 2.41]}, "guest_hirshfeld_moment_muB": 0.64, "guest_bader_charge_e": 0.72, "largest_move_of_a_sheet_atom_A": 0.08, "cell_moment_muB": {"r²SCAN+rVV10": 5.0, "HSE06+rVV10": 5.0, "rev-vdW-DF2": 5.0, "RPBE": 5.0}, "highest_filled_and_lowest_empty_level_from_the_upper_vacuum_eV": {"r²SCAN+rVV10": [-5.82, -5.25], "HSE06+rVV10": [-6.17, -4.95]}}, "top_of_the_path": {"height_A": 0.09, "nearest_neighbours_A": {"S": [2.33, 2.34, 2.36, 2.37, 2.49], "Mo": [2.98, 2.98]}, "guest_hirshfeld_moment_muB": 0.43, "guest_bader_charge_e": 0.69, "largest_move_of_a_sheet_atom_A": 0.16, "cell_moment_muB": {"r²SCAN+rVV10": 3.0, "HSE06+rVV10": 5.0, "rev-vdW-DF2": 3.0, "RPBE": 3.0}, "highest_filled_and_lowest_empty_level_from_the_upper_vacuum_eV": {"r²SCAN+rVV10": [-5.61, -5.48], "HSE06+rVV10": [-6.02, -5.37]}, "energy_of_bending_the_sheet_alone_eV": 0.28}, "path": {"about": "From above to below, in r²SCAN+rVV10, without the finer mesh. Energies count from the landing from above, and the images' include the smearing's entropy.", "steps": [{"minimum_eV": 0.0, "height_A": 0.23, "nearest_neighbours_A": {"S": [2.3, 2.31, 2.35, 2.35, 2.4], "Mo": [2.87, 2.87]}}, {"hop": "climbed", "top_eV": 0.09, "images_height_A": [0.23, 0.17, 0.09, 0.04, 0.0], "images_eV": [0.0, 0.02, 0.11, 0.01, -0.02], "images_cell_moment_muB": [1.0, 1.0, 5.0, 5.0, 5.0]}, {"minimum_eV": -0.02, "height_A": 0.0, "nearest_neighbours_A": {"S": [2.4, 2.4, 2.4, 2.4, 2.4, 2.41]}}, {"hop": "climbed", "top_eV": 0.09, "images_height_A": [0.0, -0.04, -0.09, -0.17, -0.23], "images_eV": [-0.02, 0.01, 0.11, 0.02, 0.0], "images_cell_moment_muB": [5.0, 5.0, 5.0, 1.0, 1.0]}, {"minimum_eV": 0.0, "height_A": -0.23, "nearest_neighbours_A": {"S": [2.3, 2.31, 2.35, 2.35, 2.4], "Mo": [2.87, 2.87]}}], "crosses_this_far_from_the_axis_A": 0.0}, "structures": {"about": "Cartesian positions in Å, from r²SCAN+rVV10, of the guest and of 24 of the sheet's atoms about its way.", "cell": [[14.276, 8.242, 0.0], [-14.276, 8.242, 0.0], [0.0, 0.0, 17.0]], "empty": ["Mo 3.17 -0.05 0.00", "S -3.13 1.81 1.54", "S -3.13 1.81 -1.54", "S 1.66 -0.96 1.57", "S 1.66 -0.96 -1.57", "Mo -1.54 2.77 0.00", "S 0.00 1.92 1.57", "S 0.00 1.92 -1.57", "S -1.59 4.62 1.55", "S -1.59 4.62 -1.55", "Mo 1.54 2.77 0.00", "S 3.13 1.81 1.55", "S 3.13 1.81 -1.55", "S 1.59 4.61 1.55", "S 1.59 4.61 -1.55", "Mo -1.63 -2.72 0.00", "S 0.00 -3.61 1.55", "S 0.00 -3.61 -1.55", "Mo 1.63 -2.72 0.00", "S -4.79 -0.93 1.55", "S -4.79 -0.93 -1.55", "Mo -3.17 -0.05 0.00", "S -1.66 -0.96 1.57", "S -1.66 -0.96 -1.57"], "landing_from_above": ["Cu -0.37 0.22 0.26", "Mo 3.19 -0.02 -0.11", "S -3.17 1.83 1.62", "S -3.13 1.81 -1.46", "S 1.48 -0.86 1.35", "S 1.73 -1.00 -1.73", "Mo -1.56 2.82 0.09", "S 0.01 2.00 1.68", "S 0.00 1.82 -1.43", "S -1.59 4.66 1.61", "S -1.58 4.59 -1.52", "Mo 1.62 2.80 0.03", "S 3.18 1.79 1.52", "S 3.16 1.86 -1.59", "S 1.61 4.63 1.58", "S 1.58 4.60 -1.54", "Mo -1.62 -2.81 0.02", "S 0.04 -3.65 1.50", "S -0.03 -3.67 -1.60", "Mo 1.61 -2.75 -0.12", "S -4.83 -0.95 1.61", "S -4.76 -0.92 -1.52", "Mo -3.22 -0.06 0.09", "S -1.72 -1.00 1.68", "S -1.56 -0.91 -1.41"], "deepest_minimum": ["Cu 0.00 0.00 0.00", "Mo 3.23 -0.01 0.00", "S -3.17 1.83 1.55", "S -3.17 1.83 -1.55", "S 1.61 -0.93 1.53", "S 1.60 -0.93 -1.53", "Mo -1.60 2.80 0.00", "S 0.00 1.86 1.53", "S 0.00 1.85 -1.53", "S -1.59 4.61 1.57", "S -1.59 4.61 -1.57", "Mo 1.60 2.80 0.00", "S 3.17 1.83 1.55", "S 3.17 1.83 -1.55", "S 1.59 4.61 1.57", "S 1.59 4.61 -1.57", "Mo -1.62 -2.79 0.00", "S 0.00 -3.66 1.55", "S 0.00 -3.66 -1.55", "Mo 1.62 -2.79 0.00", "S -4.78 -0.93 1.57", "S -4.78 -0.93 -1.57", "Mo -3.23 -0.01 0.00", "S -1.61 -0.93 1.53", "S -1.61 -0.93 -1.53"], "top_of_the_path": ["Cu -0.24 0.15 0.10", "Mo 3.21 -0.02 -0.03", "S -3.16 1.83 1.57", "S -3.15 1.82 -1.52", "S 1.56 -0.90 1.47", "S 1.64 -0.95 -1.59", "Mo -1.58 2.81 0.03", "S 0.01 1.92 1.59", "S 0.01 1.86 -1.50", "S -1.59 4.63 1.58", "S -1.58 4.60 -1.55", "Mo 1.61 2.81 0.01", "S 3.17 1.82 1.54", "S 3.16 1.84 -1.56", "S 1.60 4.62 1.57", "S 1.59 4.61 -1.56", "Mo -1.62 -2.80 0.01", "S 0.01 -3.66 1.54", "S -0.01 -3.66 -1.56", "Mo 1.62 -2.77 -0.04", "S -4.80 -0.94 1.58", "S -4.78 -0.93 -1.55", "Mo -3.22 -0.04 0.03", "S -1.65 -0.97 1.59", "S -1.60 -0.93 -1.50"]}, "notes_on_the_results": {"doubts": ["The top is a crossing of two electronic states, and not a smooth saddle. Other functionals would put that crossing elsewhere, so their single points there are probably too low."]}, "run_times": ["relaxation with r²SCAN+rVV10 in our DFT code (3 atoms): 6 s on 8 vCPUs (AMD EPYC).", "starting structures, relaxed by the learned potential PET-MAD-S 1.6 (80 atoms): 63 s on 4 vCPUs (AMD EPYC).", "r²SCAN+rVV10 relaxations in our DFT code, with searches for lower electronic states, 29 runs (80 to 81 atoms): 99 to 829 s each on 16 vCPUs (AMD EPYC).", "a search for resting places and paths, by the learned potential PET-MAD-S 1.6 (81 atoms): 166 s on 8 vCPUs (AMD EPYC).", "r²SCAN+rVV10 climbing elastic band in our DFT code, with a search for lower electronic states at its top, 6 runs (81 atoms): 780 to 893 s each on 16 vCPUs (AMD EPYC).", "single points in our DFT code, with searches for lower electronic states, by r²SCAN+rVV10, rev-vdW-DF2, RPBE, 6 runs (1 to 81 atoms): 31 to 1,168 s each on 16 vCPUs (AMD EPYC, Intel Xeon).", "HSE06+rVV10 single point in our DFT code, started from r²SCAN+rVV10's, with searches for lower electronic states, 2 runs (81 atoms): 82 to 97 s each on one H100.", "HSE06+rVV10 single point in our DFT code, started from r²SCAN+rVV10's, with searches for lower electronic states, 3 runs (1 to 81 atoms): 22 to 50 s each on one H200.", "single points in our DFT code, with searches for lower electronic states, by r²SCAN+rVV10 (80 atoms): 300 s on 16 vCPUs (AMD EPYC).", "r²SCAN+rVV10 relaxation of the solid metal in our DFT code (1 atoms): 8 s on 8 vCPUs (AMD EPYC)."]}